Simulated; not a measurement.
{"formula": "La5Co2In", "space_group": "Immm", "property": "magnetic ground state among collinear orders", "method": {"name": "r²SCAN", "program": "dft", "known_error": "On metals of V to Ni other than oxides and halides in our tests, it told rightly whether a magnet has a net moment or is an antiferromagnet in 82 of 96, made strong magnets' net moments 14% too large on average, and gave moments to 13 of 22 that have no magnetic order. Its competing phases and elements may have used any of our builds. Put on one zero, their energies agreed within 0.13 meV per atom in nine of ten, but about one magnetic run in fifty ended in another state."}, "notes": ["r²SCAN puts the magnetic metals Cr, Fe and Co too low in energy beside many of their compounds, so one that has been made can seem unstable, most of all where that element is among its competing phases."], "structure": {"cell": {"a": 4.019, "b": 7.294, "c": 15.45}, "sites": [["La", "2a", 0, 0, 0], ["La", "8l", 0, 0.239, 0.3477], ["Co", "4i", 0, 0, 0.1801], ["In", "2d", 0.5, 0, 0.5]], "relaxed_in": "r²SCAN", "starting_structure": "a calculated one from the Alexandria database"}, "values": {"magnetic_order": "none", "kind_of_order_is_decided_in_this_method": true, "net_moment_μB_per_formula_unit": 0.0}, "ground_state": {"method": "r²SCAN", "program": "dft", "energy_above_hull_meV_per_atom": 136}, "notes_on_the_results": {"notes": ["No lower state came from starting with parallel or opposed spins."]}}